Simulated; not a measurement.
{"formula": "Ag(C4H4N2)(NO2)", "space_group": "C2/c", "property": "lattice thermal conductivity", "of": {"temperature_K": 600}, "method": {"name": "the phonons' Boltzmann equation with three-phonon, four-phonon and isotope scattering, and wave-like tunnelling between branches, on forces from r²SCAN+rVV10", "program": "The DFT code, phono3py 4.13 and FourPhonon 1.3, with our own scripts for the force constants", "known_error": "In our tests near 300 K, some in PBEsol, crystals that were too anharmonic for this method or had imaginary modes came out at 0.3 to 4 times the measured value."}, "notes": ["An element's sites are numbered in the order in which the structure lists them.", "Wavevectors q are in the reciprocal axes of the conventional cell.", "The remaining notes are on the crystal's structure and ground state.", "Another structure of this formula may hold other molecules, as an isomer does, and then isn't a form of the same compound.", "r²SCAN+rVV10 puts Cu's and Ag's filled d levels too high, so such a compound's gap is typically 0.6 to 1.1 eV too narrow, and can close."], "caution": "Some of these results are doubtful; see the notes after them.", "structure": {"cell": {"a": 12.072, "b": 7.891, "c": 6.026, "beta": 96.54}, "sites": [["Ag", "4e", 0, 0.035, 0.25], ["C", "8f", 0.1676, 0.335, 0.3814], ["C", "8f", 0.242, 0.0815, 0.5049], ["O", "8f", 0.0736, 0.2503, 0.8648], ["N", "4e", 0, 0.6651, 0.25], ["N", "8f", 0.1598, 0.1663, 0.3865], ["H", "8f", 0.101, 0.4051, 0.2865], ["H", "8f", 0.2359, 0.0554, 0.0088]], "relaxed_in": "r²SCAN+rVV10", "starting_structure": "a measured one from the Crystallography Open Database"}, "values": {"conductivity_W_per_m_K": null}, "ground_state": {"method": "r²SCAN+rVV10", "program": "dft", "energy_above_hull_meV_per_atom": 469, "magnetic_order": "none"}, "notes_on_the_results": {"notes": ["The conductivity isn't settled, since at 600 K the calculated widths of its phonons are on average 49.3% of their frequencies, counting none as over 100%, and we trust this perturbation theory only up to 8%. Without four-phonon scattering, whose calculated rates are unsure once they are so high, the mean width would be 9.6%. The fitted force constants give no imaginary phonon.", "The solution itself came to 2.29 W/(m K), as a mean over directions. That and the figures below may be far off, and count as no values. In our tests, crystals that were too anharmonic mostly came out at 0.4 to 0.9 times their measured conductivities, but CuI at 4 times. The force constants were fitted to the forces in 70 randomly displaced supercells, with Born charges found by perturbation theory with r²SCAN.", "By direction, the solution came to 2.33 W/(m K) along a, 3.01 along b and 1.14 along c, and its principal values are 0.13, 3.01 and 3.73. The lowest lies 32° from c.", "The heat capacity is 2.78 MJ/(m³ K). In displacements as large as classical thermal motion's, the cubic forces are 19% of the harmonic ones. The strongest bonds set that figure, which says little of a loosely held atom. Over all the modes, most of which carry little heat, the phonons' widths are on average 49.3% of their frequencies, and would be 9.6% without four-phonon scattering. Four-phonon collisions make 53% of the scattering of those that carry the heat.", "Half of the heat is carried by phonons below 31 cm⁻¹, and nine tenths below 185, in a spectrum that reaches 3193 and whose widest gap runs from 1622 to 3174. Half is carried by free paths of over 1.1 nm, in modes that hold 0.73% of the heat capacity. Half is carried by phonons that are faster than 1.6 km/s, and half by those that live longer than 0.67 ps. These medians follow whichever modes still carry the heat, so more scattering can raise them. Those figures are of the mean over directions. In the worst one, half of the heat is carried by modes that hold 0.48% of the heat capacity, and the carriers' velocities have a median component that way of 1.1 km/s, and their lifetimes a median of 0.67 ps. In the best, those are 0.35%, 1.5 km/s and 0.69 ps.", "By frequency, in steps of 25 cm⁻¹ from zero, the shares of the heat are 36, 37, 6, 2, 1, 2, 4, 4 and 3%, with 4% above 225. By branch, counted from the lowest at each wavevector, the first 6 carry 27, 32, 15, 3, 1 and 1%, and the other 78 together 21%.", "These are the 8 modes with the largest shares of the heat on this mesh of 210 wavevectors, each with its number of equivalent wavevectors, its frequency, speed and lifetime, and their joint share: branch 1 at q = (0, 0, 1/7), ×2, 10 cm⁻¹, 1.6 km/s, 5.9 ps, 4.5%; branch 2 at q = (0, 0, 1/7), ×2, 18 cm⁻¹, 2.5 km/s, 1.9 ps, 3.5%; branch 3 at q = (0, 0, 1/7), ×2, 25 cm⁻¹, 2.9 km/s, 1.3 ps, 3.2%; branch 2 at q = (0, 1/5, 1/7), ×4, 22 cm⁻¹, 2.1 km/s, 1.3 ps, 3.1%; branch 1 at q = (0, 1/5, 0), ×2, 9 cm⁻¹, 1.1 km/s, 7.9 ps, 2.8%; branch 2 at q = (1/3, 0, 0), ×2, 18 cm⁻¹, 2.0 km/s, 1.8 ps, 2.7%; branch 3 at q = (0, 1/5, 1/7), ×4, 37 cm⁻¹, 2.9 km/s, 0.59 ps, 2.7%; branch 2 at q = (0, 1/5, 0), ×2, 17 cm⁻¹, 1.9 km/s, 2.3 ps, 2.6%. The modes nearest Γ also stand for the longer waves that the mesh misses, so their shares, and those of the lowest frequencies, depend on the mesh. The four-phonon rates are sampled at random, so the lifetime and share of a mode that is scattered mostly that way can be far off.", "It would be 7% higher without four-phonon scattering, the same with one isotope of each element, and the same by relaxation times. Tunnelling between modes gives 97% of it, or 2.2 W/(m K), which is left out of the shares of the heat above. In grains of 100 nm, whose walls scatter every phonon, it is 2.29 W/(m K), or 100% as much. That includes 2.2 W/(m K) of tunnelling, which was calculated again with the walls' scattering added to the modes' widths. Of the heat in those grains, tunnelling aside, half is carried below 32 cm⁻¹ and nine tenths below 186, and the lowest three branches carry 74%. With tunnelling, the conductivity within such a grain is 2.33 W/(m K) along a, 3.01 along b and 1.14 along c. Tunnelling isn't calculated again for the mean values without four-phonon scattering and with one isotope of each element, but is held at 2.2 W/(m K).", "By the fitted force constants, the lowest optical mode at Γ is 44 cm⁻¹, moving the atoms mostly along c, with 51% of its kinetic energy on Ag, 17% on N (10% on N1), 16% on O and 14% on C; and the lowest mode of the waves that double the cell, at q = (1/2, 1/2, 0), is 22 cm⁻¹, moving the atoms mostly along c, with 85% of its kinetic energy on Ag. Under 40 cm⁻¹ the fit can be off by tens of cm⁻¹, and can hide a weak instability. A mode can be low because its atoms are heavy, so these shares needn't show which atom is held most loosely.", "At 600 K its phonons are strongly damped. Heat then also shifts their frequencies, which is left out, and can change the value by a third or more. The widths and the four-phonon share may be too high, and the conductivity too low, since the crystal has stiff bonds, with phonons up to 3193 cm⁻¹, and where such bonds swing, as in a molecular ion, this method can overstate four-phonon scattering. Hydrogen's zero-point motion is large, and its effect on the force constants is left out. In our test, r²SCAN gave LiH 1.5 times its measured conductivity, and NaH 3 times a pressed pellet's.", "A separate calculation of its harmonic spectrum, by frozen waves, found no imaginary mode at its own wavevectors.", "The remaining notes are on the crystal's structure and ground state.", "Its volume ends 7% smaller than in the measured structure from which it began.", "Another structure of this formula, a measured one (COD 7201960) in space group Pca2_1, lies 219 meV per atom below the crystal."]}, "run_times": {"this_property": ["Drawing of randomly displaced supercells: 4 s on 4 vCPUs (AMD EPYC).", "r²SCAN+rVV10 single point, 74 runs: from 8 s (84 atoms, 2×2×2 k-mesh) to 31 s (140 atoms, 16 k-points) on 16 vCPUs, summing to 20 min.", "r²SCAN DFPT permittivity and Born charges with their ground state (28 atoms, 60 k-points, further k-points of its own for the field's response): 37 s on 16 vCPUs (AMD EPYC).", "phono3py and FourPhonon, phonon Boltzmann transport with three-phonon scattering and randomly sampled four-phonon processes, after a fit of force constants to given forces (28 atoms, 210 three-phonon q-points): 6.2 min on 16 vCPUs (AMD EPYC).", "Together these used 7.1 vCPU-hours."]}}